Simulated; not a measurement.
{"material": "amorphous SiO₂/largely crystalline HfO₂ with an oxide layer of 75% U and 25% Yb", "family": "dipole layers between amorphous silica and largely crystalline hafnia", "design": {"dopant": "U", "codopant": "Yb", "share": 25}, "added_cations_1e14_per_cm2": {"U": 5.44, "Yb": 1.81}, "method": "Learned potentials made this structure. NEP89 quenched the two films, and PET-MAD relaxed them, and then, with every mass set to 25 u, melted the middle of the stack at 5000 K, held it at 3200 K for 4.5 ps, cooled it to 1400 K in 9 ps and then to 100 K, and relaxed it. r²SCAN in VASP at 420 eV (PAW, Γ point, dipole correction) then relaxed it for up to 12 steps, towards 0.12 eV/Å. Atoms tagged 0 stayed where the potentials put them, and those tagged 2 moved as one body. A threshold shift is the vacuum step of a blank, which is the same stack with a layer of HfO₂, less this stack's. The learned potential is poor for open 4f shells, so it melted Lu in place of Yb, and only the DFT relaxation tells the two apart. There Yb is trivalent, with its 4f electrons held in the core, so their levels are left out of the gap. Our DFT code has no PAW file of Eu, Gd or Yb with 4f in the core, so VASP calculated these cells. The undoped ones are our DFT code's.", "check_against_measurements": "This method missed its check: for six elements, differences between mean shifts were 0.32 V off, where 0.25 was allowed and predicting no change gives 0.44. That supports a large change's direction, and not its size. The other quantities are unchecked. No measured shift was compared for U. No measured shift was compared for Yb.", "limits": "There is no silicon channel, gate metal or fixed charge, and the layer was put at the interface by hand. The potentials have no explicit long-range electrostatics. PET-MAD's energies favour large dipoles more than r²SCAN's do, so it probably exaggerates differences between layers. The slab's free faces can set its gap. The melt's height is fixed by an assumed volume for each oxide, which the added thickness mostly repeats.", "note": "This is one small glass. Its step scatters from glass to glass by 0.6 to 1.2 V, depending on the layer, so only the mean of many is a prediction. A state's shares are of its weight inside VASP's PAW spheres, and another division would give other shares.", "zero_of_the_shifts": "The blank only adds HfO₂ to HfO₂, which should shift nothing, yet its vacuum step lies 0.26 ± 0.05 V from that of the stack with no layer, for an unknown cause. So the zero of these shifts is unsure by about that much, and those from the blank were mostly more negative than the measured ones. This layer's mean shift is negative from the blank and positive from the stack with no layer, so the calculation doesn't show which way it moves a threshold.", "threshold_shift_of_all_cells_V": {"mean": -0.079, "standard_error": 0.065, "cells": 127, "mean_from_the_stack_with_no_layer": 0.186}, "r2SCAN": {"vacuum_step_hafnia_less_silica_eV": 0.176, "slab_gap_eV": 0.405, "highest_filled_state_shares": {"O": 0.91, "Si": 0.0, "Hf": 0.09, "Yb": 0.0, "U": 0.0}, "lowest_empty_state_shares": {"O": 0.03, "Si": 0.0, "Hf": 0.0, "Yb": 0.0, "U": 0.97}, "threshold_shift_V": -1.142, "largest_force_left_eV_per_angstrom": 0.164, "dopants": {"U": {"effective_coordination_number": 4.62, "oxygen_bond_angstrom": 2.027, "share_of_its_oxygens_on_Si": 0.28, "share_of_its_oxygens_on_Hf": 0.48}, "Yb": {"effective_coordination_number": 5.6, "oxygen_bond_angstrom": 2.222, "share_of_its_oxygens_on_Si": 0.64, "share_of_its_oxygens_on_Hf": 0.45}}, "Si_O_Si_bridges": 38, "oxygens_on_one_Si": 20, "O_O_bonds": 0}, "HSE06_on_that_structure": {"slab_gap_eV": 1.77}, "structure_from_the_learned_potentials": {"cell_angstrom": [10.5, 10.5, 30.0], "elements": "O Si Si Si O O O Si O O O O O O O Si O O Si Si O O Si O O Si O O Si O Si O Si O Si O O O Si O O O O O Si Si O O O Si O O O O Si O O Si O O O O O Si O Si O Si Si Si O O O O Hf O O O Hf Hf O Hf O Hf Hf O O Hf O O O O Hf O O O O Hf Hf O O O Hf O O Hf O O O O Hf O Hf Hf O O Hf Hf Hf O O O O O O O O O Hf O O Hf Hf Hf Hf O O O O Hf O O O O O Yb U O O O O O O O O O O O O U U U O U O U O Yb O O O O O", "tags": "00010101100101010011101101110001011110000001000010010101011110101100010112121211111222221212111212222222112122211212121121221211112122121122211111111111111111111111111111111", "positions_angstrom": [[7.743, 0.365, 5.439], [9.655, 6.299, 8.058], [7.18, 1.645, 6.314], [5.262, 6.798, 11.136], [1.966, 5.513, 5.641], [7.52, 3.564, 11.158], [10.245, 7.582, 7.273], [2.142, 8.97, 10.125], [1.598, 2.029, 10.897], [6.762, 8.245, 5.244], [7.498, 1.3, 7.892], [9.901, 0.697, 10.5], [8.402, 5.485, 7.407], [4.093, 1.804, 11.391], [0.429, 5.288, 7.979], [2.514, 0.331, 20.125], [3.124, 0.401, 6.665], [3.268, 7.054, 7.403], [4.164, 0.225, 11.878], [2.952, 2.91, 11.041], [2.345, 7.377, 10.251], [9.973, 4.476, 5.688], [6.647, 6.568, 15.956], [3.535, 10.378, 13.312], [5.882, 6.712, 7.232], [1.253, 1.018, 17.6], [8.68, 5.137, 12.882], [6.491, 7.869, 11.176], [1.796, 0.036, 7.535], [5.55, 1.588, 6.115], [4.544, 6.226, 7.99], [0.668, 9.026, 10.913], [3.195, 3.532, 8.082], [9.193, 6.288, 9.624], [2.64, 4.005, 13.854], [3.389, 1.711, 20.031], [1.239, 4.856, 13.782], [1.057, 1.199, 8.43], [6.973, 10.341, 8.441], [4.412, 6.795, 5.105], [4.245, 4.676, 7.608], [9.366, 8.758, 5.253], [4.045, 2.17, 8.19], [5.582, 6.126, 17.094], [7.913, 9.271, 5.834], [8.308, 4.665, 6.01], [7.144, 5.593, 5.206], [2.264, 9.379, 8.581], [3.057, 4.104, 12.226], [2.872, 6.86, 5.826], [5.365, 10.351, 8.083], [4.807, 6.501, 9.588], [7.734, 9.245, 7.482], [3.299, 9.845, 10.81], [6.051, 6.814, 5.62], [8.07, 2.815, 14.003], [7.751, 3.126, 5.984], [10.059, 10.032, 11.616], [5.317, 3.0, 13.909], [5.724, 10.234, 11.882], [2.067, 10.406, 18.57], [1.903, 3.441, 7.07], [4.08, 7.225, 12.2], [0.908, 4.65, 6.547], [2.954, 3.814, 9.68], [6.997, 9.392, 11.332], [0.64, 10.018, 6.564], [0.274, 8.526, 6.073], [4.538, 0.976, 7.233], [0.398, 1.773, 9.804], [1.712, 7.989, 5.435], [0.132, 10.455, 13.047], [5.067, 10.13, 18.724], [2.19, 5.752, 23.074], [7.343, 2.12, 20.49], [10.163, 2.257, 22.867], [6.173, 2.305, 18.832], [2.191, 9.253, 23.076], [0.042, 2.372, 20.6], [4.563, 3.267, 19.598], [7.92, 0.507, 19.201], [10.223, 5.884, 20.762], [10.068, 3.172, 12.063], [3.657, 9.251, 24.474], [6.321, 0.508, 23.372], [7.436, 2.26, 23.075], [4.909, 5.758, 22.89], [6.321, 7.506, 23.372], [3.035, 7.447, 18.531], [4.952, 0.505, 24.847], [1.932, 7.742, 13.473], [7.767, 4.008, 24.891], [2.163, 8.614, 17.065], [1.646, 5.203, 17.221], [0.874, 4.104, 21.179], [7.434, 9.258, 23.077], [0.815, 5.377, 11.078], [3.657, 2.251, 24.474], [8.914, 2.257, 24.455], [10.206, 7.507, 24.821], [7.765, 0.509, 24.89], [10.162, 5.756, 22.867], [3.656, 5.752, 24.472], [4.908, 9.257, 22.891], [9.059, 7.525, 21.144], [4.017, 2.596, 15.863], [2.509, 7.501, 24.89], [5.411, 1.338, 16.209], [2.509, 4.002, 24.89], [4.952, 7.503, 24.847], [1.077, 0.502, 23.355], [8.217, 6.821, 16.498], [10.305, 5.764, 17.059], [1.077, 4.002, 23.352], [4.179, 3.641, 17.549], [2.508, 0.501, 24.895], [9.89, 3.824, 14.07], [8.914, 5.756, 24.454], [6.477, 0.53, 17.674], [8.867, 3.377, 20.416], [10.207, 4.003, 24.823], [9.788, 5.647, 18.912], [10.204, 0.506, 24.822], [4.952, 4.005, 24.848], [8.326, 0.669, 16.451], [4.91, 2.258, 22.891], [1.235, 0.656, 21.093], [7.048, 8.579, 20.074], [3.602, 5.68, 17.283], [2.974, 9.713, 15.674], [2.191, 2.25, 23.076], [3.225, 6.857, 20.403], [1.076, 7.503, 23.352], [8.912, 9.256, 24.455], [5.203, 9.437, 20.537], [7.436, 5.757, 23.075], [0.473, 1.948, 18.657], [9.616, 4.408, 15.863], [7.767, 7.506, 24.889], [6.321, 4.007, 23.373], [10.162, 9.256, 22.867], [9.593, 8.871, 18.775], [7.095, 9.109, 17.265], [1.292, 7.09, 21.077], [5.807, 5.437, 11.809], [4.132, 8.37, 14.401], [9.02, 8.948, 16.91], [2.284, 1.752, 16.593], [3.189, 9.472, 20.637], [3.677, 5.121, 19.574], [0.559, 10.373, 16.636], [7.332, 10.061, 9.921], [3.186, 7.232, 15.988], [0.416, 7.698, 16.651], [10.29, 1.842, 14.728], [6.748, 5.233, 14.928], [9.129, 0.788, 21.239], [8.519, 9.49, 11.988], [6.376, 0.432, 21.312], [8.612, 9.454, 20.702], [1.887, 6.537, 12.09], [8.63, 0.757, 14.41], [5.995, 3.586, 21.029], [9.254, 4.444, 10.837], [4.953, 7.488, 20.965], [6.66, 4.175, 13.21], [9.073, 9.143, 15.002], [1.716, 0.494, 14.508], [7.0, 0.12, 14.077], [10.06, 3.095, 9.419], [3.571, 4.572, 15.053], [5.996, 7.716, 15.006], [2.572, 2.425, 14.155]]}, "structure_after_r2SCAN": {"cell_angstrom": [10.5, 10.5, 30.0], "elements": "O Si Si Si O O O Si O O O O O O O Si O O Si Si O O Si O O Si O O Si O Si O Si O Si O O O Si O O O O O Si Si O O O Si O O O O Si O O Si O O O O O Si O Si O Si Si Si O O O O Hf O O O Hf Hf O Hf O Hf Hf O O Hf O O O O Hf O O O O Hf Hf O O O Hf O O Hf O O O O Hf O Hf Hf O O Hf Hf Hf O O O O O O O O O Hf O O Hf Hf Hf Hf O O O O Hf O O O O O Yb U O O O O O O O O O O O O U U U O U O U O Yb O O O O O", "tags": "00010101100101010011101101110001011110000001000010010101011110101100010112121211111222221212111212222222112122211212121121221211112122121122211111111111111111111111111111111", "positions_angstrom": [[7.743, 0.365, 5.439], [9.655, 6.299, 8.058], [7.18, 1.645, 6.314], [5.277, 6.773, 11.138], [1.966, 5.513, 5.641], [7.555, 3.525, 11.19], [10.245, 7.582, 7.273], [2.152, 8.976, 10.127], [1.608, 2.037, 10.877], [6.762, 8.245, 5.244], [7.498, 1.3, 7.892], [9.917, 0.68, 10.478], [8.402, 5.485, 7.407], [4.094, 1.837, 11.391], [0.429, 5.288, 7.979], [2.625, 0.271, 20.084], [3.124, 0.401, 6.665], [3.268, 7.054, 7.403], [4.156, 0.256, 11.877], [2.947, 2.936, 11.038], [2.359, 7.374, 10.254], [9.973, 4.476, 5.688], [6.702, 6.602, 15.89], [3.532, 10.399, 13.305], [5.882, 6.712, 7.232], [1.335, 0.977, 17.591], [8.709, 5.103, 12.829], [6.471, 7.88, 11.231], [1.796, 0.036, 7.535], [5.55, 1.588, 6.115], [4.544, 6.226, 7.99], [0.681, 8.998, 10.928], [3.195, 3.532, 8.082], [9.196, 6.292, 9.626], [2.672, 4.017, 13.858], [3.489, 1.656, 19.968], [1.258, 4.861, 13.785], [1.057, 1.199, 8.43], [6.973, 10.341, 8.441], [4.412, 6.795, 5.105], [4.245, 4.676, 7.608], [9.366, 8.758, 5.253], [4.045, 2.17, 8.19], [5.661, 6.094, 17.018], [7.913, 9.271, 5.834], [8.308, 4.665, 6.01], [7.144, 5.593, 5.206], [2.264, 9.379, 8.581], [3.047, 4.142, 12.207], [2.872, 6.86, 5.826], [5.365, 10.351, 8.083], [4.821, 6.512, 9.585], [7.734, 9.245, 7.482], [3.3, 9.863, 10.806], [6.051, 6.814, 5.62], [8.12, 2.753, 13.94], [7.751, 3.126, 5.984], [10.075, 10.03, 11.609], [5.387, 2.969, 13.972], [5.718, 10.283, 11.826], [2.175, 10.352, 18.522], [1.903, 3.441, 7.07], [4.072, 7.17, 12.205], [0.908, 4.65, 6.547], [2.948, 3.83, 9.673], [6.991, 9.406, 11.346], [0.64, 10.018, 6.564], [0.274, 8.526, 6.073], [4.538, 0.976, 7.233], [0.402, 1.774, 9.798], [1.712, 7.989, 5.435], [0.155, 10.498, 13.021], [5.144, 9.99, 18.719], [2.324, 5.607, 23.028], [7.438, 1.982, 20.456], [10.297, 2.112, 22.821], [6.24, 2.192, 18.794], [2.325, 9.107, 23.03], [0.111, 2.248, 20.605], [4.676, 3.2, 19.562], [7.99, 0.396, 19.133], [10.313, 5.707, 20.742], [10.153, 3.204, 12.031], [3.79, 9.106, 24.428], [6.455, 0.363, 23.326], [7.57, 2.114, 23.028], [5.042, 5.612, 22.844], [6.455, 7.361, 23.326], [3.059, 7.356, 18.506], [5.085, 0.36, 24.8], [1.971, 7.765, 13.495], [7.9, 3.863, 24.845], [2.216, 8.568, 17.082], [1.757, 5.123, 17.099], [0.976, 3.968, 21.144], [7.567, 9.113, 23.031], [0.789, 5.44, 11.091], [3.79, 2.106, 24.428], [9.047, 2.111, 24.409], [10.339, 7.362, 24.775], [7.899, 0.364, 24.844], [10.296, 5.61, 22.821], [3.789, 5.606, 24.426], [5.042, 9.112, 22.845], [9.169, 7.368, 21.088], [4.088, 2.567, 15.853], [2.642, 7.356, 24.844], [5.365, 1.211, 16.218], [2.642, 3.856, 24.844], [5.086, 7.358, 24.801], [1.21, 0.356, 23.309], [8.273, 6.86, 16.414], [10.44, 5.715, 17.025], [1.21, 3.856, 23.306], [4.32, 3.617, 17.49], [2.642, 0.356, 24.849], [9.96, 3.746, 14.099], [9.047, 5.61, 24.408], [6.483, 0.45, 17.681], [8.949, 3.27, 20.419], [10.34, 3.858, 24.777], [9.937, 5.579, 18.861], [10.338, 0.361, 24.776], [5.086, 3.86, 24.802], [8.317, 0.607, 16.397], [5.043, 2.113, 22.845], [1.334, 0.557, 21.046], [7.144, 8.461, 20.1], [3.692, 5.644, 17.266], [2.975, 9.681, 15.672], [2.325, 2.105, 23.03], [3.281, 6.738, 20.36], [1.21, 7.357, 23.306], [9.046, 9.111, 24.408], [5.296, 9.299, 20.541], [7.569, 5.612, 23.029], [0.56, 1.889, 18.655], [9.61, 4.451, 15.802], [7.9, 7.361, 24.843], [6.455, 3.862, 23.327], [10.295, 9.111, 22.821], [9.795, 8.868, 18.81], [7.182, 9.022, 17.295], [1.367, 6.925, 21.048], [5.827, 5.405, 11.784], [4.148, 8.403, 14.429], [9.082, 8.916, 16.942], [2.339, 1.724, 16.558], [3.295, 9.416, 20.606], [3.766, 5.038, 19.503], [0.596, 10.359, 16.628], [7.344, 10.015, 9.909], [3.267, 7.221, 15.988], [0.464, 7.664, 16.66], [10.341, 1.848, 14.737], [6.805, 5.293, 14.803], [9.196, 0.688, 21.185], [8.523, 9.516, 11.993], [6.494, 0.297, 21.275], [8.751, 9.3, 20.698], [1.937, 6.548, 12.103], [8.648, 0.664, 14.388], [6.096, 3.46, 20.975], [9.284, 4.455, 10.84], [5.001, 7.364, 20.89], [6.706, 4.122, 13.181], [9.173, 9.174, 14.965], [1.729, 0.517, 14.549], [6.959, 0.105, 14.035], [10.043, 3.099, 9.424], [3.647, 4.586, 15.003], [6.037, 7.76, 14.975], [2.588, 2.439, 14.122]]}, "run_times": ["melt and quench of 2 cells with the learned potential PET-MAD, 64 runs (173 atoms): 2,969 to 5,810 s each on 4 vCPUs (AMD EPYC, Intel Xeon).", "r²SCAN relaxation in VASP, 127 runs (173 atoms): 1,730 to 6,597 s each on 16 vCPUs (AMD EPYC, Intel Xeon).", "HSE06 single point in VASP, 4 runs (173 atoms): 1,782 to 3,195 s each on 16 vCPUs (AMD EPYC, Intel Xeon).", "r²SCAN relaxation in VASP, with no result as it passed its time limit: 24,004 s on 16 vCPUs (Intel Xeon)."]}